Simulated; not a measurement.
{"formula": "C4H6N6O5", "space_group": "P2_1", "property": "refractive index and optical absorption", "method": {"name": "r²SCAN+rVV10 by independent particles, moved to HSE06's gap, without excitons, local fields, phonons or spin–orbit coupling", "program": "dft", "known_error": "In our tests on three crystals of molecules or rare-gas atoms the refractive index was 6 to 9% too high, partly because their relaxed cells are denser than the measured ones."}, "notes": ["Local fields, which are strong in a molecule or a molecular ion, would lower the index most along its bonds, and can halve the birefringence, though they hardly changed a carbonate's.", "The onsets rest on HSE06's gap, which is too narrow in such crystals, and leave out excitons, which lower a real edge and so take back much of that error, or reverse it. In our two tests, that gap lay 0.3 and 0.4 eV above the measured edge of absorption.", "Coordinates of k are in the reciprocal axes of the conventional cell.", "The remaining notes are on the crystal's structure and ground state.", "In a crystal of molecules, the gap in r²SCAN+rVV10 was typically 35 to 45% narrower than by G₀W₀ in our tests."], "values": {"refractive_index_at_long_wavelengths": 1.76, "electronic_permittivity": 3.09, "refractive_index_at_589_nm": 1.82, "refractive_index_at_589_nm_by_polarisation": {"at 22° from c": 1.66, "along b": 1.84, "at 29° from a": 1.95}, "birefringence_at_long_wavelengths": 0.211, "birefringence_at_589_nm": 0.29, "abbe_number": 13, "onset_of_direct_absorption_at_1_per_μm_eV": 3.35, "onset_above_band_gap_eV": 0.0, "onset_of_direct_absorption_at_10_per_μm_eV": 3.38, "direct_absorption_at_589_nm_per_μm": 0, "efficiency_of_an_ideal_solar_cell_0.5_μm_thick_by_direct_absorption_percent": 1.9}, "structure": {"cell": {"a": 6.523, "b": 5.379, "c": 11.363, "beta": 96.71}, "sites": [["C", "2a", 0.029, 0, 0.1525], ["C", "2a", 0.0387, 0.8809, 0.7229], ["C", "2a", 0.2543, 0.7143, 0.8992], ["C", "2a", 0.3465, 0.994, 0.6125], ["H", "2a", 0.1191, 0.3637, 0.3184], ["H", "2a", 0.0695, 0.07, 0.753], ["H", "2a", 0.3055, 0.0797, 0.526], ["H", "2a", 0.3695, 0.4223, 0.0158], ["H", "2a", 0.3658, 0.1339, 0.6818], ["H", "2a", 0.4897, 0.8916, 0.6123], ["O", "2a", 0.0193, 0.4708, 0.6038], ["O", "2a", 0.2659, 0.577, 0.4991], ["O", "2a", 0.2866, 0.7163, 0.1905], ["O", "2a", 0.3455, 0.0999, 0.2461], ["O", "2a", 0.3862, 0.8768, 0.9063], ["N", "2a", 0.0765, 0.3614, 0.9264], ["N", "2a", 0.0673, 0.7176, 0.8259], ["N", "2a", 0.1554, 0.615, 0.5773], ["N", "2a", 0.185, 0.8257, 0.6407], ["N", "2a", 0.2349, 0.9332, 0.2003], ["N", "2a", 0.2515, 0.4905, 0.9564]], "relaxed_in": "r²SCAN+rVV10", "starting_structure": "a measured one from the Crystallography Open Database"}, "ground_state": {"method": "r²SCAN+rVV10", "program": "dft", "energy_above_hull_meV_per_atom": 520, "magnetic_order": "none"}, "notes_on_the_results": {"notes": ["Every transition is moved up by 0.96 eV, which makes the least direct gap 3.35 eV, as in HSE06. That is also its band gap.", "The transition across r²SCAN+rVV10's least direct gap, at the zone-boundary point k = (0.5, 0, 0), is weak: its Kane energy 2|p|²/m is 0.48 eV, as a mean over polarisations. No transition at that point up to 3.0 eV higher has a mean Kane energy of 1 eV. But absorption is strong just above that gap, so the transition across the least direct gap doesn't describe the edge.", "Some polarisation reaches 1 per μm at 3.35 eV, and at 3.47 eV all of them do, a spread of 0.12 eV. The first polarisation lies at 47° from a and the last along b, 90° apart.", "Up to 10 eV, the mean ε₂, smoothed by 0.1 eV, has 6 peaks, of which the lowest in energy and the most prominent are 3.0 at 3.6 eV, 4.7 at 5.6 eV, 3.0 at 6.7 eV and 1.8 at 9.6 eV.", "The remaining notes are on the crystal's structure and ground state.", "Its volume ends 6% smaller than in the measured structure from which it began. The calculation leaves out thermal and zero-point expansion."]}, "run_times": {"this_property": ["HSE06 single point with band energies (42 atoms, 24 k-points, bands at 4 k-points): 63 s on 16 vCPUs (Intel Xeon).", "r²SCAN+rVV10 single point with independent-particle optics (42 atoms, 48 k-points, 24-point k-mesh for the optics, 181 bands, k·p interpolation between the k-points): 22 s on 16 vCPUs (AMD EPYC).", "r²SCAN+rVV10 single point with independent-particle optics (42 atoms, 48 k-points, 1 k-point for the optics, 54 empty bands): 20 s on 16 vCPUs (AMD EPYC).", "Together these used 28 vCPU-minutes."]}}